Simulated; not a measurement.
{"formula": "Sr2IrPtIn4", "space_group": "Amm2", "property": "electric field gradients and quadrupole couplings", "method": {"name": "r²SCAN", "program": "dft", "known_error": "These runs use's own PAW data, which differ from the ground state's."}, "notes": ["The gradients are for atoms at rest. Vzz is the tensor's principal value of largest size. A coupling is the size of eQVzz/h, for the isotope's tabulated quadrupole moment Q (Stone, IAEA, INDC(NDS)-0833, 2021). A site's number counts its element's sites in the structure's order.", "Spin–orbit coupling is left out, which can move the gradients at and beside Ir, Pt and In. In our tests it moved some heavy elements' by next to nothing, and Bi's in Bi₂Se₃ by over half.", "We haven't compared a gradient at Pt with measurement, so the known error doesn't cover it."], "caution": "Some of these results are doubtful; see the notes after them.", "values": {"sites": {"Sr1": {"Vzz_1e21_V_per_m2": 7.41, "asymmetry": 0.98, "isotope": "87Sr", "quadrupole_coupling_size_MHz": 54.6, "highest_NQR_line_MHz": 8.35}, "Sr2": {"Vzz_1e21_V_per_m2": 6.15, "asymmetry": 0.84, "isotope": "87Sr", "quadrupole_coupling_size_MHz": 45.4, "highest_NQR_line_MHz": 7.1}, "Ir": {"Vzz_1e21_V_per_m2": 15.4, "asymmetry": 0.03, "Vzz_axis": "along c (towards a neighbouring Sr)", "isotope": "191Ir", "quadrupole_coupling_size_MHz": 304, "highest_NQR_line_MHz": 152}, "Pt": {"Vzz_1e21_V_per_m2": 17.6, "asymmetry": 0.18}, "In1": {"Vzz_1e21_V_per_m2": 11.1, "asymmetry": 0.3, "isotope": "115In", "quadrupole_coupling_size_MHz": 207, "highest_NQR_line_MHz": 34.2}, "In2": {"Vzz_1e21_V_per_m2": 9.82, "asymmetry": 0.73, "isotope": "115In", "quadrupole_coupling_size_MHz": 183, "highest_NQR_line_MHz": 29.2}}}, "structure": {"cell": {"a": 7.989, "b": 4.446, "c": 11.006}, "sites": [["Sr", "2a", 0, 0, 0], ["Sr", "2b", 0.5, 0, 0.1201], ["Ir", "2a", 0, 0, 0.2788], ["Pt", "2b", 0.5, 0, 0.8401], ["In", "4c", 0.193, 0, 0.7157], ["In", "4c", 0.3011, 0, 0.4042]], "relaxed_in": "r²SCAN", "starting_structure": "a calculated one from the Open Quantum Materials Database"}, "ground_state": {"method": "r²SCAN", "program": "dft", "energy_above_hull_meV_per_atom": 0, "magnetic_order": "none"}, "notes_on_the_results": {"notes": ["By Löwdin's projections in the DFT code, Ir's d orbitals hold 8.26 electrons, and dxy + dx²−y² − (dxz + dyz)/2 − dz² is −0.13, with z along the axis of Vzz. These counts move charge from anions to cations, so they compare only between sites with like neighbours, and to about 0.03 electron. A positive imbalance makes Vzz more positive, but uneven p orbitals, which aren't counted, often outweigh it.", "The gradient at Pt is what is left of large parts that cancel.", "The gradient at Ir is less sure than the known error says.", "At Sr1, Sr2, Pt, In1 and In2, a coarser mesh of k-points may change the gradient by up to a quarter, or by 0.04 × 10²¹ V/m² where it is small.", "Where the asymmetry is near 1, Vzz's sign and axis say little."]}, "run_times": {"this_property": ["r²SCAN single point with electric field gradients (8 atoms, 2,160 k-points): 90 s on 4 vCPUs (Intel Xeon).", "r²SCAN single point with electric field gradients on a coarser k-mesh as a check (8 atoms, 960 k-points): 56 s on 4 vCPUs (Intel Xeon).", "r²SCAN single point (8 atoms, 480 k-points): 49 s on 4 vCPUs (AMD EPYC).", "Together these used 13 vCPU-minutes."]}}